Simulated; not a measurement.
{"formula": "MgGa6Al3", "space_group": "P2_1/m", "property": "electric field gradients and quadrupole couplings", "method": {"name": "r²SCAN", "program": "dft", "known_error": "In our tests on 74 crystals, 83 quadrupole couplings of various elements lay typically 10% from the measured ones, and within 25% four times in five, though small ones can be far off."}, "notes": ["The gradients are for atoms at rest. Vzz is the tensor's principal value of largest size. A coupling is the size of eQVzz/h, for the isotope's tabulated quadrupole moment Q (Stone, IAEA, INDC(NDS)-0833, 2021). A site's number counts its element's sites in the structure's order."], "caution": "Some of these results are doubtful; see the notes after them.", "structure": {"cell": {"a": 9.37, "b": 4.047, "c": 9.076, "beta": 92.18}, "sites": [["Mg", "2e", 0.1101, 0.25, 0.4448], ["Ga", "2e", 0.0029, 0.25, 0.7608], ["Ga", "2e", 0.2057, 0.25, 0.1442], ["Ga", "2e", 0.3991, 0.25, 0.5576], ["Ga", "2e", 0.5969, 0.25, 0.951], ["Ga", "2e", 0.6846, 0.25, 0.6533], ["Ga", "2e", 0.8026, 0.25, 0.3361], ["Al", "2e", 0.2975, 0.25, 0.8547], ["Al", "2e", 0.5083, 0.25, 0.2456], ["Al", "2e", 0.9002, 0.25, 0.0459]], "relaxed_in": "r²SCAN", "starting_structure": "a calculated one from the Alexandria database"}, "values": {"sites": {"Mg": {"Vzz_1e21_V_per_m2": -0.2, "asymmetry": 0.44, "isotope": "25Mg", "quadrupole_coupling_size_MHz": 0.958, "highest_NQR_line_MHz": 0.278}, "Ga1": {"Vzz_1e21_V_per_m2": -2.88, "asymmetry": 0.98, "isotope": "69Ga", "quadrupole_coupling_size_MHz": 11.9, "highest_NQR_line_MHz": 6.85}, "Ga2": {"Vzz_1e21_V_per_m2": -2.77, "asymmetry": 0.1, "isotope": "69Ga", "quadrupole_coupling_size_MHz": 11.5, "highest_NQR_line_MHz": 5.74}, "Ga3": {"Vzz_1e21_V_per_m2": -2.86, "asymmetry": 0.31, "isotope": "69Ga", "quadrupole_coupling_size_MHz": 11.8, "highest_NQR_line_MHz": 6.0}, "Ga4": {"Vzz_1e21_V_per_m2": -1.87, "asymmetry": 0.9, "isotope": "69Ga", "quadrupole_coupling_size_MHz": 7.75, "highest_NQR_line_MHz": 4.37}, "Ga5": {"Vzz_1e21_V_per_m2": 1.93, "asymmetry": 0.55, "isotope": "69Ga", "quadrupole_coupling_size_MHz": 7.99, "highest_NQR_line_MHz": 4.19}, "Ga6": {"Vzz_1e21_V_per_m2": -3.1, "asymmetry": 0.98, "isotope": "69Ga", "quadrupole_coupling_size_MHz": 12.8, "highest_NQR_line_MHz": 7.35}, "Al1": {"Vzz_1e21_V_per_m2": 0.36, "asymmetry": 0.46, "Vzz_axis": "at 45° to its shortest bond (to Ga)", "isotope": "27Al", "quadrupole_coupling_size_MHz": 1.28, "highest_NQR_line_MHz": 0.371}, "Al2": {"Vzz_1e21_V_per_m2": 0.29, "asymmetry": 0.98, "isotope": "27Al", "quadrupole_coupling_size_MHz": 1.03, "highest_NQR_line_MHz": 0.273}, "Al3": {"Vzz_1e21_V_per_m2": 0.74, "asymmetry": 0.2, "Vzz_axis": "towards a neighbouring Ga", "isotope": "27Al", "quadrupole_coupling_size_MHz": 2.63, "highest_NQR_line_MHz": 0.783}}}, "ground_state": {"method": "r²SCAN", "program": "dft", "energy_above_hull_meV_per_atom": 103, "magnetic_order": "none"}, "notes_on_the_results": {"notes": ["At Al2, a coarser mesh of k-points changes the gradient by 10%.", "At Al3, a coarser mesh of k-points changes the gradient by 7%.", "By Löwdin's projections, Al1's p orbital along the axis of Vzz holds 0.60 electrons, and the two across it 0.63 each on average; Al2's p orbital along the axis of Vzz holds 0.60 electrons, and the two across it 0.61 each on average; Al3's p orbital along the axis of Vzz holds 0.60 electrons, and the two across it 0.63 each on average. These counts move charge from anions to cations, so they compare only between sites with like neighbours, and to about 0.03 electron. In our tests an imbalance of under 0.2 electron followed the gradient poorly.", "At Mg, Ga1, Ga2, Ga3, Ga4, Ga5 and Ga6, a coarser mesh of k-points may change the gradient by up to a quarter, or by 0.04 × 10²¹ V/m² where it is small.", "Where the asymmetry is near 1, Vzz's sign and axis say little."]}, "run_times": {"this_property": ["r²SCAN single point with electric field gradients, 2 runs (20 atoms): 22 s (256 k-points) and 39 s (550 k-points) on 16 vCPUs (Intel Xeon).", "r²SCAN single point (20 atoms, 270 k-points): 14 s on 16 vCPUs (AMD EPYC).", "Together these used 20 vCPU-minutes."]}}